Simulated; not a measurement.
{"formula": "V12Al3C8", "space_group": "P6_3/mcm", "property": "optical response and colour of a metal", "method": {"name": "r²SCAN", "program": "dft", "known_error": "In our tests on 21 metals, its reflectance near 633 nm missed the measured one by 4 percentage points in the median, but by 19 to 28 in copper, TiN and AuAl₂, and in an earlier test by 38 in VN."}, "notes": ["The spectrum is that of independent particles, without local fields or spin–orbit coupling. The free electrons' damping isn't calculated, but taken as 0.1 eV. The transitions between bands are smeared by 0.1 eV, and their lifetimes, which would smooth peaks and dips, are left out.", "A reflectance is a flat surface's at normal incidence, and the colour is that of its mirror reflection in daylight. They and ε are means over polarisations. The film is free-standing and has that mean ε, and the sunlight is AM1.5G. The sphere is far smaller than the wavelength, and a value for a range is a mean over photon energy.", "The lowest plasmon is taken as the first energy at which ε₁ rises through zero with an ε₂ under 2, or under 5 if that zero is sharp. The strongest peak of energy loss can lie far higher. Over 8 eV ε₁ often grazes zero, so the plasmon can be many eV wide, and another zero could have counted. Its energy hasn't been tested against measurement."], "values": {"unscreened_plasma_energy_of_free_electrons_eV": 2.73, "least_unscreened_plasma_energy_over_polarisations_eV": 1.1, "polarisation_of_plasmon_and_onset": "across c", "lowest_plasmon_eV": 12.99, "interband_onset_eV": null, "reflectance_percent": {"450 nm": 49, "550 nm": 53, "633 nm": 54, "650 nm": 55}, "permittivity_at_633_nm": {"ε1": 4.5, "ε2": 24}, "interband_ε2": {"0.5 eV": 65, "0.75 eV": 36, "1 eV": 26, "1.25 eV": 29, "1.5 eV": 27, "2 eV": 23, "3 eV": 15, "5 eV": 14}, "colour_CIELAB": {"L*": 77, "a*": 0, "b*": 4, "C*": 4}, "sunlight_absorbed_by_an_opaque_piece_percent": 46, "daylight_through_a_10_nm_film_percent": 21, "width_of_hyperbolic_range_eV": 0.0, "absorption_of_a_small_sphere_in_water_um2_per_um3": {"400 to 700 nm": 12, "700 to 1350 nm": 4.5}, "mean_interband_ε2_from_800_to_2500_nm": 34}, "structure": {"cell": {"a": 5.035, "c": 22.597}, "sites": [["V", "4e", 0, 0, 0.1527], ["V", "8h", "1/3", "2/3", 0.1561], ["V", "12k", 0.3551, 0, 0.0545], ["Al", "6g", 0.3289, 0, 0.25], ["C", "4d", "1/3", "2/3", 0], ["C", "12k", 0.3332, 0, 0.6065]], "relaxed_in": "r²SCAN", "starting_structure": "a calculated one from the Materials Project"}, "ground_state": {"method": "r²SCAN", "program": "dft", "energy_above_hull_meV_per_atom": 0, "magnetic_order": "none"}, "notes_on_the_results": {"notes": ["The free electrons' plasma energy is 2.73 eV (3.3 across c and 1.1 along c). The plasmon is given for light polarised across c, where the crystal conducts best. That polarisation's ε₁ first rises through zero at 0.93 eV, but with an ε₂ of 26 that is too damped to count as a plasmon. The lowest zero that is sharp, or has little loss, is the plasmon at 12.99 eV.", "Up to 8 eV, the mean ε₂ of the transitions between bands has local peaks of 18 at 3.6 eV and 14 at 5.2 eV. For light polarised across c, the ε₂ of the transitions between bands is already over 1 at 0.3 eV, the lowest energy that is looked at, so no onset is given. A clear window, in which it stays under 1 just above the plasmon, is looked for only where the plasmon lies under 5 eV.", "At 633 nm, depending on the polarisation, it reflects 53% across c and 58% along c, a contrast of 5 points.", "The absorption of a small sphere of it in water has no strong, clear peak between 0.5 and 5 eV, but rises to 33 μm² per μm³ by 5 eV. The sphere's plasmon needs ε₁ near −3.5 and a small ε₂.", "From 0.3 eV, the lowest energy that is looked at, to 0.93 eV, ε₁ is negative for one polarisation and positive for another, and that is the widest of several such stretches. But to count as hyperbolic it has to be larger in size than ε₂ in both, and no such range is 0.05 eV wide. Within that stretch it comes nearest at 0.30 eV, where ε is −65 + 108i across c and 59 + 75i along c."]}, "run_times": {"this_property": ["r²SCAN single point with independent-particle optics (46 atoms, 162 k-points, 483 bands, k·p interpolation between the k-points): 2.7 min on 16 vCPUs (AMD EPYC)."]}}